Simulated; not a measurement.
{"formula": "BaRhSiN", "space_group": "P4/nmm", "property": "relaxed structure and formation energy", "method": {"name": "r²SCAN", "program": "dft", "known_error": "On compounds other than oxides and halides in our tests, it missed measured formation enthalpies by 0.06 eV per atom and volumes by 1.6% on average. Its competing phases and elements may have used any of our builds. Put on one zero, their energies agreed within 0.13 meV per atom in nine of ten, but about one magnetic run in fifty ended in another state."}, "notes": ["A learned potential took the relaxation's first steps, and DFT finished it. No distortion of lower symmetry was looked for, except any that an order of spins or orbitals brings, so the crystal may be unstable against one.", "The hull is built from a list of measured and predicted phases of these elements, in the same method. Most of those were relaxed by a learned potential and then loosely by DFT, which in a few left the potential's cell as it was.", "In our tests the cohesive energies of 22 transition metals missed by 0.4 eV per atom on average, and a compound carries its elements' errors in proportion.", "The states at the Fermi level are averaged over about 0.1 eV.", "The formation energy is relative to bcc Ba, fcc Rh, diamond Si and N₂ molecules.", "Our list of phases has no other structure of this formula, so none was compared."], "caution": "Some of these results are doubtful; see the notes after them.", "values": {"formation_energy_eV_per_atom": -1.108, "energy_above_hull_meV_per_atom": 0, "cohesive_energy_eV_per_atom": 5.34, "band_gap_eV": 0.0, "states_at_fermi_level_per_eV_per_atom": 0.08, "unenhanced_sommerfeld_coefficient_mJ_per_K2_per_mol_of_atoms": 0.2, "density_g_per_cm3": 6.36, "volume_Å3_per_atom": 18.43, "magnetic_order": "none", "dimensions_of_bonding": 3, "is_polar": false, "nearest_neighbours_Å": {"Si–N": 1.69, "Rh–Si": 2.38, "Ba–N": 2.81}, "neighbours": {"Ba": "5 N (1 at 2.81 and 4 at 2.92 Å), 4 Si at 3.43 Å and 4 Rh at 3.63 Å", "Rh": "4 Si at 2.38 Å, 4 Rh at 2.92 Å and 4 Ba at 3.63 Å", "Si": "1 N at 1.69 Å, 4 Rh at 2.38 Å and 4 Ba at 3.43 Å", "N": "1 Si at 1.69 Å and 5 Ba (1 at 2.81 and 4 at 2.92 Å) [NSiBa₅ octahedron]"}, "shortest_distances_of_other_pairs_Å": {"Si–Si": 3.76, "Ba–Ba": 3.97}, "lowest_mixture_of_other_formulas": [{"formula": "BaSiN2", "space_group": "Cmce", "share_of_atoms": 0.5, "formation_energy_eV_per_atom": -1.372, "structure_is_from": "the Materials Project"}, {"formula": "BaRh3Si2", "space_group": "Imma", "share_of_atoms": 0.3, "formation_energy_eV_per_atom": -0.876, "structure_is_by_analogy": true}, {"formula": "Ba3Rh7Si2", "space_group": "R-3m", "share_of_atoms": 0.15, "formation_energy_eV_per_atom": -0.565, "structure_is_by_analogy": true}, {"formula": "Ba3Rh", "space_group": "C2/m", "share_of_atoms": 0.05, "formation_energy_eV_per_atom": -0.224, "structure_is_by_analogy": true}], "energy_above_that_mixture_meV_per_atom": -63}, "structure": {"origin_choice": 2, "cell": {"a": 4.125, "c": 8.666}, "sites": [["Ba", "2c", 0.25, 0.25, 0.3445], ["Rh", "2a", 0.75, 0.25, 0], ["Si", "2c", 0.25, 0.25, 0.8632], ["N", "2c", 0.25, 0.25, 0.6682]], "relaxed_in": "r²SCAN", "before_relaxation": {"source": "a guess, made by putting other elements into another crystal's structure, and relaxing or resizing it with learned potentials", "space_group": "P4/nmm", "origin_choice": 2, "cell": {"a": 4.115, "c": 8.648}, "sites": [["Ba", "2c", 0.25, 0.25, 0.3434], ["Rh", "2a", 0.75, 0.25, 0], ["Si", "2c", 0.25, 0.25, 0.861], ["N", "2c", 0.25, 0.25, 0.667]]}}, "notes_on_the_results": {"notes": ["Through its 5 N, Ba shares edges with 8 Ba, and corners with 4 Ba (Ba–N–Ba 176°). That count leaves out Rh and Si.", "The relaxed crystal is itself among the listed phases, one built by analogy with a form of CeRhSiN.", "No moments survive from a start with parallel spins.", "It has no gap, as the valence and conduction bands overlap, by at least 0.32 eV.", "Its bands, in r²SCAN, touch or overlap only slightly, and that functional can close a real gap."]}, "run_times": {"relaxation_and_ground_state": ["The learned potential PET-MAD, first guess at the structure, which DFT may not use (8 atoms): 18 s on 4 vCPUs (AMD EPYC).", "r²SCAN single point, 4 runs (8 atoms): from 8 s (216 k-points, light settings) to 17 s (576 k-points) on 4 vCPUs (AMD EPYC), summing to 48 s.", "r²SCAN relaxation (8 atoms, 294 k-points, 6 steps): 19 s on 4 vCPUs (AMD EPYC).", "r²SCAN single point with band energies, 3 runs (8 atoms, 294 k-points): from 10 s (bands at 15 k-points) to 21 s (bands at 160 k-points) on 4 vCPUs (AMD EPYC), summing to 46 s.", "r²SCAN single point with band energies (8 atoms, 294 k-points, bands at 457 k-points): 11 s on 16 vCPUs (AMD EPYC).", "Together these used 12 vCPU-minutes."]}}